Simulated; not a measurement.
{"formula": "Sn4GeTe4Se", "space_group": "R3m", "property": "spin–orbit splittings at the band edges", "method": {"name": "r²SCAN with spin–orbit coupling", "program": "dft", "known_error": "In our tests on 11 semiconductors with no atom heavier than tellurium, r²SCAN's split-off energies were typically 5% under the measured ones (in Carrier and Wei, arXiv:cond-mat/0403409), while its gaps are usually too narrow, and its spin splittings have had only one test against measurement (Sakano et al., arXiv:1205.3005)."}, "notes": ["The bands, and so the gap, were made self-consistent with spin–orbit coupling, with no atom moved.", "Coordinates of k are in the reciprocal axes of the conventional cell.", "The remaining notes are on the crystal's structure and ground state.", "The ground state's two gaps alone don't show whether spin–orbit coupling has inverted the bands.", "With spin–orbit coupling a gap in r²SCAN+rVV10 is usually too narrow, unless the bands are inverted, so it needn't be nearer the real one than the gap without."], "caution": "Some of these results are doubtful; see the notes after them.", "structure": {"cell": {"a": 4.357, "c": 54.724}, "sites": [["Sn", "3a", 0, 0, 0], ["Sn", "3a", 0, 0, 0.1933], ["Sn", "3a", 0, 0, 0.4033], ["Sn", "3a", 0, 0, 0.5966], ["Ge", "3a", 0, 0, 0.8021], ["Te", "3a", 0, 0, 0.1089], ["Te", "3a", 0, 0, 0.3023], ["Te", "3a", 0, 0, 0.7056], ["Te", "3a", 0, 0, 0.899], ["Se", "3a", 0, 0, 0.501]], "relaxed_in": "r²SCAN+rVV10", "starting_structure": "a calculated one from the Materials Project"}, "values": {"r²SCAN_gap_without_the_coupling_eV": 0.27, "r²SCAN_gap_with_the_coupling_eV": 0.11, "valence_top_at": "near k = (0.02, 0.02, 1.49)", "conduction_bottom_at": "near k = (0.49, 0.02, 0.5)", "valence_spin_splitting_meV": 200, "valence_spin_splitting_coefficient_α_eV_Å": 2.1, "conduction_spin_splitting_meV": 130, "conduction_spin_splitting_coefficient_α_eV_Å": 3.3}, "ground_state": {"method": "r²SCAN+rVV10", "program": "dft", "energy_above_hull_meV_per_atom": 28, "magnetic_order": "none"}, "notes_on_the_results": {"notes": ["In so narrow a gap the coupling may have inverted the bands, which this calculation doesn't check.", "Without the coupling, neither edge is a threefold level that lies clear of the other bands, so no split-off energy is given.", "Spins at the valence edge: the band's two branches lie 195 meV apart. The edge lies 0.053 Å⁻¹ from the zone-boundary point k = (0, 0, 1.5), where time reversal makes them meet, and 96 meV higher than the band there. Near that point they part by 2αk, with a linear coefficient α of 2.08 eV Å across [0 0 1] and next to nothing along it. The spins circle round the point at right angles to k, in Rashba's pattern. Their component along any one axis makes up at most 50% of their squared length, with each direction of k weighted by its splitting squared. Rashba's pattern makes up 100% of the spins' squared length, with the same weights.", "Spins at the conduction edge: the band's two branches lie 129 meV apart. The edge lies 0.034 Å⁻¹ from the zone-boundary point k = (0.5, 0, 0.5), where time reversal makes them meet, and 60 meV lower than the band there. Near that point they part by 2αk, with a linear coefficient α of 3.34 eV Å along [2 1 −2], 2.54 along [0 1 0], and next to nothing at right angles to both. The edge's offset is partly in a direction with less splitting, and parts the levels only as 0.026 Å⁻¹ would at the largest α. The spins mix Rashba's pattern with Dresselhaus's. Their component along any one axis makes up at most 76% of their squared length, with each direction of k weighted by its splitting squared. The points that are equivalent to it, or nearly, have other axes, and over them all the share is 45%. Rashba's pattern makes up 76% of the spins' squared length, with the same weights.", "The remaining notes are on the crystal's structure and ground state.", "In r²SCAN+rVV10, a gap as narrow as this crystal's is often half the real one, or less."]}, "run_times": {"this_property": ["r²SCAN single point, 2 runs (10 atoms): 11 s (49 k-points) and 20 s (169 k-points) on 4 vCPUs (AMD EPYC).", "r²SCAN single point with band energies, 4 runs (10 atoms, 100 k-points): from 19 s (bands at 12 k-points) to 38 s (bands at 56 k-points) on 4 vCPUs (AMD EPYC), summing to 1.9 min.", "r²SCAN+SOC single point with band energies (10 atoms, 64 k-points, with a search for the band edges over many further k-points): 87 s on 16 vCPUs (AMD EPYC).", "Together these used 33 vCPU-minutes."]}}